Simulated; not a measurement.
{"formula": "CaLaAgF6", "space_group": "P3", "property": "Seebeck coefficient against doping and temperature", "of": {"carriers": "holes"}, "method": {"name": "Boltzmann equation at a constant relaxation time, on r²SCAN's bands with spin–orbit coupling", "program": "The DFT code and BoltzTraP2 26.3.1", "known_error": "In our only tests with gaps over 1 eV in r²SCAN, on three oxides and TiCoSb, whose gaps reach 2.2 eV, it fell short of all 14 measured coefficients, typically by a third."}, "notes": ["BoltzTraP2 interpolated the bands from 89 k-points that symmetry leaves distinct, and misses further points near the edges by about 1 meV.", "Each mass is that of one parabolic band with as many holes and the same conductivity or Seebeck coefficient.", "The values without an axis are for grains of all orientations side by side.", "While one sign of carrier conducts, the coefficient depends on how the relaxation time changes with energy, and not on its length. The second set of values has scattering in proportion to the density of states, which in doped crystals missed measurements by more, nearly always falling short, and sometimes had the wrong sign.", "Doping only moves the Fermi level in the static crystal's bands, which is crude at 10²¹ per cm³. Phonon drag and polarons are left out, and whether the crystal can be so doped or so heated isn't calculated.", "The remaining notes are on the crystal's structure and ground state.", "r²SCAN puts Cu's and Ag's filled d levels too high, so such a compound's gap is typically 1 to 2 eV too narrow, and can close."], "caution": "Some of these results are doubtful; see the notes after them.", "structure": {"cell": {"a": 6.218, "c": 3.694}, "sites": [["Ag", "1a", 0, 0, 0], ["Ca", "1b", "1/3", "2/3", 0.398], ["La", "1c", "2/3", "1/3", 0.8902], ["F", "3d", 0.0885, 0.6808, 0.8964], ["F", "3d", 0.3902, 0.0828, 0.3924]], "relaxed_in": "r²SCAN", "starting_structure": "a calculated one, made by putting other elements into a structure from the Materials Project or the Crystallography Open Database and relaxing it with the learned potential PET-OMat"}, "values": {"net_doping_per_cm3": [1e+18, 1e+19, 1e+20, 1e+21], "seebeck_coefficient_microvolt_per_K": {"300 K": [768, 570, 372, 180], "600 K": [820, 622, 423, 223], "900 K": [850, 651, 453, 253]}, "seebeck_coefficient_with_scattering_by_density_of_states_microvolt_per_K": {"300 K": [696, 498, 300, 109], "600 K": [779, 581, 382, 184], "900 K": [831, 633, 434, 238]}, "seebeck_coefficient_by_axis_microvolt_per_K": {"a": {"300 K": [767, 569, 371, 179], "600 K": [821, 622, 424, 224], "900 K": [844, 645, 447, 246]}, "c": {"300 K": [770, 571, 374, 181], "600 K": [818, 620, 422, 221], "900 K": [859, 660, 462, 264]}}, "conductivity_over_relaxation_time_1e18_per_ohm_m_s": {"300 K": [0.0012, 0.012, 0.12, 1.0], "600 K": [0.00054, 0.0054, 0.053, 0.49], "900 K": [0.00034, 0.0034, 0.034, 0.31]}, "conductivity_over_relaxation_time_by_axis_1e18_per_ohm_m_s": {"a": {"300 K": [0.0011, 0.011, 0.11, 0.91], "600 K": [0.00049, 0.0049, 0.048, 0.44], "900 K": [0.0003, 0.003, 0.03, 0.28]}, "c": {"300 K": [0.0015, 0.015, 0.14, 1.2], "600 K": [0.00064, 0.0064, 0.063, 0.58], "900 K": [0.00041, 0.0041, 0.04, 0.38]}}, "fermi_level_below_the_valence_band_top_eV": {"300 K": [-0.18, -0.12, -0.06, 0.0], "600 K": [-0.43, -0.31, -0.19, -0.06], "900 K": [-0.68, -0.5, -0.32, -0.14]}, "conductivity_mass_in_electron_masses": {"300 K": [23, 23, 23, 28], "600 K": [53, 53, 53, 58], "900 K": [83, 83, 84, 90]}, "seebeck_mass_in_electron_masses": {"300 K": [8.4, 8.4, 8.4, 8.0], "600 K": [6.3, 6.3, 6.2, 5.8], "900 K": [5.3, 5.3, 5.2, 5.0]}, "highest_power_factor_over_relaxation_time_1e10_W_per_m_K2_s": {"300 K": 3.3, "600 K": 2.4, "900 K": 2.0}, "doping_at_that_power_factor_per_cm3": {"300 K": 9e+20, "600 K": 1e+21, "900 K": 1e+21}, "seebeck_coefficient_at_that_power_factor_microvolt_per_K": {"300 K": 189, "600 K": 223, "900 K": 253}, "gap_of_these_bands_eV": 3.84}, "ground_state": {"method": "r²SCAN", "program": "dft", "energy_above_hull_meV_per_atom": 15, "magnetic_order": "none"}, "notes_on_the_results": {"notes": ["The holes are so heavy that they may hop rather than move in bands, which the calculation assumes.", "The bands have a gap of 3.84 eV, against a gap of 4.00 eV without spin–orbit coupling. r²SCAN puts empty f bands too low and filled ones too high, so these results would be unreliable if the narrow f bands of La lay near a band edge, which this calculation doesn't tell.", "Within 0.3 eV of their top, the valence bands have maxima at A (one valley), at A (one valley, 0.21 eV lower) and at a point near k = (0.33, 0.33, 0.09) (2 valleys, in one spin–orbit branch, 0.23 eV lower). Here k is in the reciprocal axes of the conventional cell. Valleys with a barrier of under 15 meV between them count as one. Where the coupling parts the spins, a valley that is named for a point may lie beside it.", "The highest power factor is sought among the dopings of 10¹⁷ to 10²¹ per cm³ that give the coefficient the carriers' own sign, and leave the Fermi level within 0.5 eV of the gap. At 600 and 900 K it is still rising at one of those limits."]}, "run_times": {"this_property": ["r²SCAN+SOC single point with band energies, 2 runs (9 atoms, 72 k-points): 19 s (bands at 58 k-points) and 20 s (bands at 68 k-points) on 16 vCPUs (Intel Xeon).", "r²SCAN+SOC single point with band energies (9 atoms, 72 k-points, bands at 3 k-points): 20 s on 4 vCPUs (Intel Xeon).", "BoltzTraP2, band interpolation and Boltzmann transport (9 atoms, 12 bands, 89 irreducible k-points): 6 s on 4 vCPUs (AMD EPYC).", "BoltzTraP2, band interpolation and search for valleys (9 atoms, 12 bands, 89 irreducible k-points): 2 s on 4 vCPUs (AMD EPYC).", "Together these used 12 vCPU-minutes."]}}